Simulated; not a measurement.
{"formula": "Zr5Sb3S", "space_group": "P6_3/mcm", "property": "optical response and colour of a metal", "method": {"name": "r²SCAN", "program": "dft", "known_error": "In our tests on 21 metals, its reflectance near 633 nm missed the measured one by 4 percentage points in the median, but by 19 to 28 in copper, TiN and AuAl₂, and in an earlier test by 38 in VN."}, "notes": ["The spectrum is that of independent particles, without local fields or spin–orbit coupling. The free electrons' damping isn't calculated, but taken as 0.1 eV. The transitions between bands are smeared by 0.1 eV, and their lifetimes, which would smooth peaks and dips, are left out.", "A reflectance is a flat surface's at normal incidence, and the colour is that of its mirror reflection in daylight. They and ε are means over polarisations. The film is free-standing and has that mean ε, and the sunlight is AM1.5G. The sphere is far smaller than the wavelength, and a value for a range is a mean over photon energy.", "The lowest plasmon is taken as the first energy at which ε₁ rises through zero with an ε₂ under 2, or under 5 if that zero is sharp. The strongest peak of energy loss can lie far higher. Over 8 eV ε₁ often grazes zero, so the plasmon can be many eV wide, and another zero could have counted. Its energy hasn't been tested against measurement."], "structure": {"cell": {"a": 8.463, "c": 6.089}, "sites": [["Zr", "4d", "1/3", "2/3", 0], ["Zr", "6g", 0.2507, 0, 0.25], ["Sb", "6g", 0.6022, 0, 0.25], ["S", "2b", 0, 0, 0]], "relaxed_in": "r²SCAN", "starting_structure": "a calculated one from the Materials Project"}, "values": {"unscreened_plasma_energy_of_free_electrons_eV": 2.85, "least_unscreened_plasma_energy_over_polarisations_eV": 2.43, "polarisation_of_plasmon_and_onset": "along c", "lowest_plasmon_eV": 18.19, "interband_onset_eV": null, "reflectance_percent": {"450 nm": 43, "550 nm": 52, "633 nm": 58, "650 nm": 59}, "permittivity_at_633_nm": {"ε1": -4.9, "ε2": 18}, "interband_ε2": {"0.5 eV": 59, "0.75 eV": 40, "1 eV": 36, "1.25 eV": 37, "1.5 eV": 33, "2 eV": 17, "3 eV": 12, "5 eV": 12}, "plasmonic_quality_−ε1/ε2_at_633_nm": 0.27, "colour_CIELAB": {"L*": 77, "a*": 3, "b*": 9, "C*": 10}, "sunlight_absorbed_by_an_opaque_piece_percent": 43, "daylight_through_a_10_nm_film_percent": 29, "width_of_hyperbolic_range_eV": 0.0, "absorption_of_a_small_sphere_in_water_um2_per_um3": {"400 to 700 nm": 18, "700 to 1350 nm": 4.4}, "mean_interband_ε2_from_800_to_2500_nm": 39}, "ground_state": {"method": "r²SCAN", "program": "dft", "energy_above_hull_meV_per_atom": 0, "magnetic_order": "none"}, "notes_on_the_results": {"notes": ["The free electrons' plasma energy is 2.85 eV (2.4 across c and 3.5 along c). The plasmon is given for light polarised along c, where the crystal conducts best. That polarisation's ε₁ first rises through zero at 1.09 eV, but with an ε₂ of 24 that is too damped to count as a plasmon. The lowest zero that is sharp, or has little loss, is the plasmon at 18.19 eV.", "Up to 8 eV, the mean ε₂ of the transitions between bands has a local peak of 13 at 4.2 eV. For light polarised along c, the ε₂ of the transitions between bands is already over 1 at 0.3 eV, the lowest energy that is looked at, so no onset is given. A clear window, in which it stays under 1 just above the plasmon, is looked for only where the plasmon lies under 5 eV.", "At 633 nm, by axis, ε is −8.2 + 19i across c and 1.8 + 16i along c. Depending on the polarisation, it reflects 63% across c and 49% along c, a contrast of 14 points.", "The absorption of a small sphere of it in water has no strong, clear peak between 0.5 and 5 eV, but rises to 39 μm² per μm³ by 5 eV. The sphere's plasmon needs ε₁ near −3.5 and a small ε₂.", "From 4.54 eV to 5.27 eV, ε₁ is negative for one polarisation and positive for another, and that is the widest of several such stretches. But to count as hyperbolic it has to be larger in size than ε₂ in both, and no such range is 0.05 eV wide. Within that stretch it comes nearest at 5.00 eV, where ε is 2.2 + 12i across c and −4.3 + 12i along c."]}, "run_times": {"this_property": ["r²SCAN single point with independent-particle optics (18 atoms, 175 k-points, 158 empty bands): 51 min on 4 vCPUs (AMD EPYC)."]}}